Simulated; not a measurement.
{"material": "TiAl(101) on HfO₂(−111) (baddeleyite structure)", "family": "metal films on oxides and halides", "design": {"metal": "TiAl(101)", "substrate": "HfO2(-111)"}, "interface": "TiAl(101) on HfO₂(−111) (baddeleyite structure)", "metal_structure": "L1₀", "model": "A clean film on a clean face, at 0 K. It is strained to a common cell with at least six of its atoms to a layer, and never to a smaller one or a multiple of that, even where the two lattices match, so it usually meets the face at many different sites. The work of adhesion is the work to part them, or twice the metal's surface energy if that is less. The contact angle follows from it by the Young–Dupré equation.", "method": "r²SCAN+rVV10 with PAW at 450 eV, in the DFT code. The learned potential PET-MAD searched for the face's reconstruction and the film's placing, and DFT relaxed the lowest that it found, with the ceramic's lower half held and the film's outer layers rigid. There is no dipole correction. Each material's crystal and surface energy, and an insulator's band edges, were calculated once beforehand, and aren't among this design's timed runs.", "check_against_measurements": {"summary": "The work of adhesion was compared with published wetting, mostly read at second hand (Harding 1970, Ogino 1973, Li 1992, Gladkikh 2015, and others). Nearly all is of liquid drops, whose works were divided by 0.78, the median ratio of the liquids' measured tensions to the calculated surface energies. On 46 pairs, changes were 0.73 J/m² off, against 0.84 for predicting none, but changes of substrate alone were no better than predicting none, and Fe, Co and Ni on silica came out about 1 J/m² too low. So the least change is supported only for a change of metal. A single contact angle, fitted to all pairs, does better, at 0.60. Pairs that reacted in the laboratory were left out, though some are allowed here, such as Ti on MgO. The angle was not scored, and the height and the barrier are unchecked. Three pairs that were found later, on Y₂O₃ and BaTiO₃, were missed by 0.4 to 0.6 J/m², and leave those figures nearly as they are. Only 16 of the listed crystals were compared, so the rest are unchecked, as are films of Sb, Bi and compounds.", "properties": {"work of adhesion": {"bar": "missed, with an error in a change of 0.73 J/m² where at most 0.45 was allowed, and 73% of signs right where 80% were needed", "least_change_taken_as_resolved": "0.8 J/m²"}}, "failed": {"a work of adhesion's change between two substrates": "an error in a change of 0.68 J/m², against a bar of 0.45 and 0.60 for predicting no change"}}, "known_limit": "The work to part is the strained film's, while the metal's surface energy is the unstrained one. The contact angle, the cap on the work of adhesion and any interface energy therefore mix the two, and may be biased where the strain changes the film's area by over 5%, as it does in this cell. The size of that bias wasn't calculated.", "warnings": ["The film is perfectly ordered, and none of its elements is let gather at a face. Its contact angle is only formal."], "caution": "Some of these results are doubtful; see the notes after them.", "work_of_adhesion_J_per_m2": 1.54, "work_to_part_J_per_m2": 1.54, "work_to_part_before_sides_relax_J_per_m2": 2.92, "work_to_part_by_PET_MAD_J_per_m2": 1.13, "given_back_as_sides_relax_J_per_m2": {"film": 0.28, "ceramic": 1.09}, "contact_angle_degrees": 104, "metal_surface_energy_J_per_m2": 2.05, "ceramic_surface_energy_mean_of_both_faces_J_per_m2": 1.49, "first_layer_above_highest_ceramic_atom_angstrom": 1.23, "first_layer_to_nearest_ceramic_atom": {"Al–O": {"least_angstrom": 1.87, "mean_angstrom": 2.65, "film_atoms": 10, "film_atoms_near_the_least": 3, "near_means_within_angstrom": 0.35}, "Al–Hf": {"least_angstrom": 2.87, "mean_angstrom": 3.14, "film_atoms": 10, "film_atoms_near_the_least": 6, "near_means_within_angstrom": 0.35}, "Ti–O": {"least_angstrom": 1.85, "mean_angstrom": 2.22, "film_atoms": 10, "film_atoms_near_the_least": 4, "near_means_within_angstrom": 0.35}, "Ti–Hf": {"least_angstrom": 2.88, "mean_angstrom": 3.13, "film_atoms": 10, "film_atoms_near_the_least": 7, "near_means_within_angstrom": 0.35}}, "in_the_top_angstrom_of_a_cell_of_the_bare_face": "4 O and 1 Hf", "area_angstrom2": 131.0, "film_principal_strains": [-0.0179, -0.0366], "angle_as_laid_between_film_shortest_in_plane_bond_and_face_shortest_repeat_degrees": 74.5, "k_mesh": [4, 2, 1], "electron_barrier_with_HSE06_edges_eV": 1.58, "ceramic_HSE06_gap_on_its_mesh_eV": 5.71, "barrier_range_over_the_middle_atoms_eV": 0.88, "barrier_definition": "The bulk's HSE06 conduction edge, lined up on the electrostatic potential at the slab's middle atoms, less the slab's r²SCAN+rVV10 Fermi level. The range is the span of those atoms' line-ups. That span is between single sites of a thin, relaxed slab, and isn't the mean's error. In 173 test designs the innermost atoms alone moved the mean by at most about 0.25 eV.", "bulk_HSE06_and_r2SCAN_edges_seconds_on_16_CPUs": 60, "crystals": ["HfO₂ is indexed in P21/c, with a = 5.092 Å, b = 5.184 Å, c = 5.259 Å, β = 99.3°, as DFT relaxed it.", "TiAl is indexed in P4/mmm, with a = 2.806 Å, c = 4.057 Å, as DFT relaxed it. It started from the Materials Project's entry mp-1953, which PET-MAD relaxed first."], "structure_relaxed_by_PET_MAD": {"cell_angstrom": [[3.222, 6.513, 0.0], [-16.884, 6.513, 0.0], [0.0, 0.0, 28.417]], "elements": ["O", "O", "O", "O", "O", "O", "O", "O", "O", "Hf", "Hf", "Hf", "O", "O", "O", "Hf", "Hf", "Hf", "Hf", "Hf", "Hf", "O", "O", "O", "Hf", "Hf", "Hf", "O", "O", "O", "O", "O", "O", "O", "O", "O", "O", "O", "O", "O", "O", "O", "O", "O", "O", "Hf", "Hf", "Hf", "O", "O", "O", "Hf", "Hf", "Hf", "Hf", "Hf", "Hf", "O", "O", "O", "Hf", "Hf", "Hf", "O", "O", "O", "O", "O", "O", "O", "O", "O", "O", "O", "O", "O", "O", "O", "O", "O", "O", "Hf", "Hf", "Hf", "O", "O", "O", "Hf", "Hf", "Hf", "Hf", "Hf", "Hf", "O", "O", "O", "Hf", "Hf", "Hf", "O", "O", "O", "O", "O", "O", "O", "O", "O", "Ti", "Ti", "Ti", "Ti", "Ti", "Ti", "Ti", "Ti", "Ti", "Ti", "Al", "Al", "Al", "Al", "Al", "Al", "Al", "Al", "Al", "Al", "Ti", "Ti", "Ti", "Ti", "Ti", "Ti", "Ti", "Ti", "Ti", "Ti", "Al", "Al", "Al", "Al", "Al", "Al", "Al", "Al", "Al", "Al", "Ti", "Ti", "Ti", "Ti", "Ti", "Ti", "Ti", "Ti", "Ti", "Ti", "Al", "Al", "Al", "Al", "Al", "Al", "Al", "Al", "Al", "Al", "Ti", "Ti", "Ti", "Ti", "Ti", "Ti", "Ti", "Ti", "Ti", "Ti", "Al", "Al", "Al", "Al", "Al", "Al", "Al", "Al", "Al", "Al"], "positions_angstrom": [[-8.479, 8.103, 5.5], [-1.777, 8.103, 5.5], [-15.182, 8.103, 5.5], [-5.531, 8.955, 5.941], [-2.051, 2.442, 5.941], [-12.233, 8.955, 5.941], [-10.218, 5.781, 6.031], [-3.516, 5.781, 6.031], [-13.698, 12.294, 6.031], [-3.534, 8.015, 6.378], [-0.054, 1.502, 6.378], [-10.236, 8.015, 6.378], [-6.609, 3.618, 6.38], [0.093, 3.618, 6.38], [-10.089, 10.131, 6.38], [-8.599, 4.388, 6.647], [-1.897, 4.388, 6.647], [-12.079, 10.902, 6.647], [-5.298, 5.097, 6.925], [1.404, 5.097, 6.925], [-12.0, 5.097, 6.925], [-7.236, 5.974, 6.684], [-0.534, 5.974, 6.684], [-13.938, 5.974, 6.684], [-7.126, 8.026, 6.936], [-3.646, 1.513, 6.936], [-13.828, 8.026, 6.936], [-7.328, 10.174, 7.434], [-3.848, 3.661, 7.434], [-14.03, 10.174, 7.434], [-5.13, 7.061, 7.64], [1.572, 7.061, 7.64], [-11.832, 7.061, 7.64], [-9.065, 7.959, 7.983], [-2.363, 7.959, 7.983], [-15.767, 7.959, 7.983], [-8.364, 4.091, 8.615], [-1.662, 4.091, 8.615], [-11.844, 10.605, 8.615], [-5.583, 4.788, 8.985], [1.119, 4.788, 8.985], [-12.285, 4.788, 8.985], [-6.85, 8.24, 9.221], [-3.37, 1.727, 9.221], [-13.552, 8.24, 9.221], [-7.094, 10.426, 9.527], [-3.614, 3.913, 9.527], [-13.796, 10.426, 9.527], [-10.112, 5.942, 9.63], [-3.41, 5.942, 9.63], [-13.592, 12.456, 9.63], [-5.354, 6.828, 9.787], [1.348, 6.828, 9.787], [-12.056, 6.828, 9.787], [-8.824, 7.497, 9.957], [-2.122, 7.497, 9.957], [-15.526, 7.497, 9.957], [-4.058, 8.39, 10.132], [-0.578, 1.859, 10.142], [-10.754, 8.378, 10.163], [-7.093, 3.893, 10.208], [-0.398, 3.877, 10.226], [-10.566, 10.41, 10.248], [-7.315, 6.082, 10.55], [-0.599, 6.069, 10.516], [-14.02, 6.08, 10.588], [-8.578, 9.577, 10.854], [-5.091, 2.997, 10.779], [-15.296, 9.5, 10.768], [-9.053, 3.728, 11.141], [-2.344, 3.72, 11.181], [-12.473, 10.301, 11.128], [-5.132, 6.445, 11.814], [1.484, 6.605, 11.937], [-11.877, 6.339, 11.793], [-8.922, 7.37, 12.123], [-2.335, 7.177, 12.096], [-15.709, 7.176, 12.2], [-6.831, 4.165, 12.315], [-0.106, 4.183, 12.334], [-10.335, 10.684, 12.462], [-7.033, 6.373, 12.662], [-0.458, 6.298, 12.626], [-13.757, 6.318, 12.721], [-6.912, 8.38, 13.413], [-3.576, 1.795, 13.24], [-13.604, 8.357, 12.874], [-8.879, 9.269, 13.093], [-5.477, 2.669, 12.872], [1.368, 2.78, 12.92], [-8.763, 3.447, 13.125], [-2.118, 3.353, 13.206], [-12.296, 9.914, 13.144], [-10.75, 4.316, 13.497], [-4.153, 4.191, 13.458], [-14.243, 10.881, 13.156], [-3.824, 6.259, 13.409], [2.93, 6.39, 13.382], [-10.423, 6.358, 13.191], [-4.136, 8.42, 13.497], [-0.502, 2.048, 13.688], [-10.869, 8.383, 13.528], [-8.565, 5.425, 13.653], [-1.884, 5.314, 13.79], [-12.02, 11.872, 14.12], [-5.781, 5.917, 14.255], [0.366, 6.389, 14.619], [-12.31, 6.263, 14.426], [-12.0, 10.391, 16.113], [-12.701, 12.883, 16.032], [-13.547, 15.396, 15.692], [-17.831, 14.395, 15.476], [-14.203, 18.102, 15.846], [-18.618, 17.125, 15.533], [-23.588, 15.412, 15.892], [-19.492, 19.507, 16.05], [-24.289, 17.971, 15.713], [-24.9, 20.882, 15.611], [-10.783, 14.934, 15.842], [-14.735, 10.855, 15.873], [-15.35, 13.423, 16.036], [-16.752, 19.092, 16.206], [-16.11, 16.233, 16.15], [-20.644, 15.047, 15.504], [-22.372, 20.013, 15.923], [-21.575, 17.421, 16.032], [-26.233, 16.167, 16.076], [-9.975, 12.328, 16.009], [-11.932, 15.924, 18.25], [-15.868, 12.001, 18.282], [-16.598, 14.628, 18.246], [-21.306, 13.363, 18.419], [-17.332, 17.305, 18.252], [-22.021, 15.883, 18.289], [-23.453, 21.167, 18.292], [-22.712, 18.51, 18.239], [-10.491, 10.766, 18.323], [-11.205, 13.35, 18.268], [-9.239, 15.274, 18.241], [-13.201, 11.384, 18.308], [-13.904, 14.0, 18.282], [-18.513, 12.709, 18.281], [-14.615, 16.592, 18.257], [-19.283, 15.283, 18.0], [-20.794, 20.5, 18.273], [-20.02, 17.852, 18.218], [-24.685, 16.6, 18.234], [-25.36, 19.214, 18.18], [-10.405, 16.374, 20.609], [-14.349, 12.466, 20.609], [-15.071, 15.071, 20.609], [-19.737, 13.769, 20.609], [-15.793, 17.677, 20.609], [-20.458, 16.374, 20.609], [-25.124, 15.071, 20.609], [-21.18, 18.979, 20.609], [-25.846, 17.677, 20.609], [-9.684, 13.769, 20.609], [-7.712, 15.723, 20.609], [-11.656, 11.815, 20.609], [-12.377, 14.42, 20.609], [-17.043, 13.117, 20.609], [-13.099, 17.025, 20.609], [-17.765, 15.723, 20.609], [-22.43, 14.42, 20.609], [-18.487, 18.328, 20.609], [-23.152, 17.025, 20.609], [-23.874, 19.63, 20.609], [-12.118, 10.282, 22.917], [-12.839, 12.888, 22.917], [-13.561, 15.493, 22.917], [-18.227, 14.19, 22.917], [-14.283, 18.098, 22.917], [-18.949, 16.796, 22.917], [-23.614, 15.493, 22.917], [-19.67, 19.401, 22.917], [-24.336, 18.098, 22.917], [-25.058, 20.703, 22.917], [-10.868, 14.842, 22.917], [-14.811, 10.934, 22.917], [-15.533, 13.539, 22.917], [-16.977, 18.749, 22.917], [-16.255, 16.144, 22.917], [-20.921, 14.842, 22.917], [-22.364, 20.052, 22.917], [-21.642, 17.447, 22.917], [-26.308, 16.144, 22.917], [-10.146, 12.236, 22.917]]}, "structure_relaxed_by_DFT": {"cell_angstrom": [[3.222, 6.513, 0.0], [-16.884, 6.513, 0.0], [0.0, 0.0, 28.417]], "elements": ["O", "O", "O", "O", "O", "O", "O", "O", "O", "Hf", "Hf", "Hf", "O", "O", "O", "Hf", "Hf", "Hf", "Hf", "Hf", "Hf", "O", "O", "O", "Hf", "Hf", "Hf", "O", "O", "O", "O", "O", "O", "O", "O", "O", "O", "O", "O", "O", "O", "O", "O", "O", "O", "Hf", "Hf", "Hf", "O", "O", "O", "Hf", "Hf", "Hf", "Hf", "Hf", "Hf", "O", "O", "O", "Hf", "Hf", "Hf", "O", "O", "O", "O", "O", "O", "O", "O", "O", "O", "O", "O", "O", "O", "O", "O", "O", "O", "Hf", "Hf", "Hf", "O", "O", "O", "Hf", "Hf", "Hf", "Hf", "Hf", "Hf", "O", "O", "O", "Hf", "Hf", "Hf", "O", "O", "O", "O", "O", "O", "O", "O", "O", "Ti", "Ti", "Ti", "Ti", "Ti", "Ti", "Ti", "Ti", "Ti", "Ti", "Al", "Al", "Al", "Al", "Al", "Al", "Al", "Al", "Al", "Al", "Ti", "Ti", "Ti", "Ti", "Ti", "Ti", "Ti", "Ti", "Ti", "Ti", "Al", "Al", "Al", "Al", "Al", "Al", "Al", "Al", "Al", "Al", "Ti", "Ti", "Ti", "Ti", "Ti", "Ti", "Ti", "Ti", "Ti", "Ti", "Al", "Al", "Al", "Al", "Al", "Al", "Al", "Al", "Al", "Al", "Ti", "Ti", "Ti", "Ti", "Ti", "Ti", "Ti", "Ti", "Ti", "Ti", "Al", "Al", "Al", "Al", "Al", "Al", "Al", "Al", "Al", "Al"], "positions_angstrom": [[-8.479, 8.103, 5.5], [-1.777, 8.103, 5.5], [-15.182, 8.103, 5.5], [-5.531, 8.955, 5.941], [-2.051, 2.442, 5.941], [-12.233, 8.955, 5.941], [-10.218, 5.781, 6.031], [-3.516, 5.781, 6.031], [-13.698, 12.294, 6.031], [-3.534, 8.015, 6.378], [-0.054, 1.502, 6.378], [-10.236, 8.015, 6.378], [-6.609, 3.618, 6.38], [0.093, 3.618, 6.38], [-10.089, 10.131, 6.38], [-8.599, 4.388, 6.647], [-1.897, 4.388, 6.647], [-12.079, 10.902, 6.647], [-5.298, 5.097, 6.925], [1.404, 5.097, 6.925], [-12.0, 5.097, 6.925], [-7.236, 5.974, 6.684], [-0.534, 5.974, 6.684], [-13.938, 5.974, 6.684], [-7.126, 8.026, 6.936], [-3.646, 1.513, 6.936], [-13.828, 8.026, 6.936], [-7.328, 10.174, 7.434], [-3.848, 3.661, 7.434], [-14.03, 10.174, 7.434], [-5.13, 7.061, 7.64], [1.572, 7.061, 7.64], [-11.832, 7.061, 7.64], [-9.065, 7.959, 7.983], [-2.363, 7.959, 7.983], [-15.767, 7.959, 7.983], [-8.364, 4.091, 8.615], [-1.662, 4.091, 8.615], [-11.844, 10.605, 8.615], [-5.583, 4.788, 8.985], [1.119, 4.788, 8.985], [-12.285, 4.788, 8.985], [-6.85, 8.24, 9.221], [-3.37, 1.727, 9.221], [-13.552, 8.24, 9.221], [-7.094, 10.426, 9.527], [-3.614, 3.913, 9.527], [-13.796, 10.426, 9.527], [-10.112, 5.942, 9.63], [-3.41, 5.942, 9.63], [-13.592, 12.456, 9.63], [-5.354, 6.828, 9.787], [1.348, 6.828, 9.787], [-12.056, 6.828, 9.787], [-8.824, 7.497, 9.957], [-2.122, 7.497, 9.957], [-15.526, 7.497, 9.957], [-4.072, 8.385, 10.109], [-0.593, 1.856, 10.152], [-10.77, 8.379, 10.152], [-7.089, 3.879, 10.226], [-0.391, 3.885, 10.232], [-10.556, 10.413, 10.244], [-7.339, 6.076, 10.521], [-0.61, 6.071, 10.485], [-14.016, 6.071, 10.542], [-8.581, 9.58, 10.799], [-5.119, 2.993, 10.735], [-15.301, 9.49, 10.732], [-9.052, 3.718, 11.128], [-2.336, 3.805, 11.132], [-12.472, 10.322, 11.1], [-5.133, 6.382, 11.762], [1.502, 6.442, 11.896], [-11.879, 6.272, 11.774], [-8.952, 7.419, 12.105], [-2.383, 7.144, 12.095], [-15.696, 7.125, 12.152], [-6.81, 4.086, 12.313], [-0.108, 4.136, 12.306], [-10.34, 10.635, 12.417], [-7.051, 6.404, 12.627], [-0.477, 6.298, 12.627], [-13.775, 6.286, 12.727], [-6.914, 8.41, 13.297], [-3.477, 1.822, 12.72], [-13.576, 8.312, 12.726], [-8.87, 9.296, 13.095], [-5.438, 2.622, 12.896], [1.377, 2.753, 12.943], [-8.719, 3.419, 13.126], [-2.091, 3.272, 13.113], [-12.283, 9.839, 13.09], [-10.754, 4.316, 13.527], [-4.2, 4.118, 13.532], [-14.213, 10.811, 13.096], [-3.83, 6.174, 13.386], [2.96, 6.331, 13.322], [-10.424, 6.354, 13.167], [-4.14, 8.351, 13.571], [-0.55, 1.959, 13.557], [-10.869, 8.339, 13.575], [-8.582, 5.419, 13.48], [-1.926, 5.238, 13.712], [-12.037, 11.786, 14.086], [-5.808, 6.052, 14.158], [0.135, 6.51, 14.638], [-12.435, 6.192, 14.397], [-12.101, 10.29, 16.049], [-12.81, 12.791, 15.981], [-13.598, 15.341, 15.626], [-18.055, 14.219, 15.867], [-14.324, 18.032, 15.749], [-18.672, 16.943, 15.649], [-23.649, 15.303, 15.811], [-19.595, 19.333, 15.982], [-24.377, 17.878, 15.68], [-25.062, 20.701, 15.671], [-10.886, 14.868, 15.808], [-14.854, 10.801, 15.825], [-15.458, 13.384, 15.959], [-16.874, 18.922, 16.174], [-16.167, 16.082, 16.11], [-20.702, 14.942, 15.516], [-22.448, 19.907, 15.942], [-21.632, 17.313, 16.006], [-26.312, 16.032, 16.023], [-10.09, 12.189, 15.96], [-11.999, 15.843, 18.206], [-15.935, 11.933, 18.203], [-16.674, 14.545, 18.279], [-21.371, 13.28, 18.364], [-17.402, 17.188, 18.246], [-22.125, 15.789, 18.27], [-23.539, 21.056, 18.263], [-22.798, 18.399, 18.238], [-10.559, 10.662, 18.277], [-11.252, 13.258, 18.196], [-9.312, 15.191, 18.206], [-13.271, 11.298, 18.263], [-13.971, 13.906, 18.228], [-18.602, 12.622, 18.233], [-14.684, 16.51, 18.202], [-19.374, 15.214, 18.114], [-20.878, 20.386, 18.223], [-20.105, 17.761, 18.218], [-24.776, 16.477, 18.178], [-25.447, 19.104, 18.138], [-10.466, 16.278, 20.567], [-14.41, 12.37, 20.567], [-15.132, 14.975, 20.567], [-19.797, 13.672, 20.567], [-15.853, 17.58, 20.567], [-20.519, 16.278, 20.567], [-25.185, 14.975, 20.567], [-21.241, 18.883, 20.567], [-25.906, 17.58, 20.567], [-9.744, 13.672, 20.567], [-7.772, 15.626, 20.567], [-11.716, 11.718, 20.567], [-12.438, 14.324, 20.567], [-17.104, 13.021, 20.567], [-13.16, 16.929, 20.567], [-17.825, 15.626, 20.567], [-22.491, 14.324, 20.567], [-18.547, 18.232, 20.567], [-23.213, 16.929, 20.567], [-23.935, 19.534, 20.567], [-12.178, 10.186, 22.875], [-12.9, 12.791, 22.875], [-13.622, 15.397, 22.875], [-18.287, 14.094, 22.875], [-14.344, 18.002, 22.875], [-19.009, 16.699, 22.875], [-23.675, 15.397, 22.875], [-19.731, 19.305, 22.875], [-24.397, 18.002, 22.875], [-25.118, 20.607, 22.875], [-10.928, 14.745, 22.875], [-14.872, 10.837, 22.875], [-15.594, 13.443, 22.875], [-17.037, 18.653, 22.875], [-16.315, 16.048, 22.875], [-20.981, 14.745, 22.875], [-22.425, 19.956, 22.875], [-21.703, 17.351, 22.875], [-26.369, 16.048, 22.875], [-10.206, 12.14, 22.875]]}, "notes_on_the_results": {"warnings": ["The ceramic's top, from which the height is taken, is at its highest O, and 0.39 Å above the bare face's. Of the atoms in its outer 1 Å, 6 of 13 O have risen by 0.14 to 0.39 Å, 6 of 13 O have sunk by 0.10 to 0.33 Å and 1 of 3 Hf has sunk by 0.20 Å. The rest have kept their heights within 0.1 Å."]}, "run_times": ["search of a film's placings with PET-MAD (188 atoms): 281 s on 16 vCPUs (AMD EPYC).", "r²SCAN+rVV10 relaxation of a slab, 6 runs (80 to 188 atoms): 56 to 5,423 s each on 16 vCPUs (AMD EPYC, Intel Xeon).", "r²SCAN+rVV10 levels of a slab (188 atoms): 215 s on 16 vCPUs (AMD EPYC)."]}